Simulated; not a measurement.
{"step": "MoO(OH)* + H* → MoO* + H2O*", "face": "Mo₃Si(110)", "about": "Part of a network of reactions for the thermal atomic layer deposition of Mo3Si on itself. The slab was cut from the crystal at rev-vdW-DF2's lattice (a = 4.891 Å), and is 6.7 Å thick, with its lowest 44% of atoms held and Si outermost. In rev-vdW-DF2 it had the lowest surface energy of 15 endings of 5 low-index faces that aren't polar, each in its smallest cell, at chemical potentials midway between those of the film's equilibria with its two neighbouring solids. In rev-vdW-DF2's tests of this slab with Cl, CO and an adatom, a finer k-mesh than the energies' moved an energy of adsorption by up to 0.008 eV (0.5%), a wider cell (where the site was the same) by 0.005 eV (0.3%), and more held layers by 0.05 eV (3.1%), where the percentages are of those energies' mean size.", "method": "Plane-wave PAW DFT in our DFT code. rev-vdW-DF2 made the structures and vibrations, from starts that learned potentials proposed, and r²SCAN+rVV10, optB88-vdW and RPBE are single points on those structures. optB88-vdW is close kin to rev-vdW-DF2, so their agreement shows little, and RPBE has no dispersion, so it binds large fragments too weakly. A star marks what is adsorbed. Each fragment is alone in its cell on a clean face, where a film that grows is crowded and rough. Energies are electronic, with no zero-point energy unless they say so. The slab is Mo48Si24, with its lowest 32 atoms held, in a cell of 1.35 nm² by 22.5 Å, with a dipole correction. Its k-mesh is 2×2 shifted for structures and 3×3 shifted for energies, which are extrapolated from a Gaussian smearing of 0.2 eV. Each energy had a search for lower electronic states. rev-vdW-DF2's also tested for a magnet, and the other methods have spin only where it found one. Wavenumbers are with the slab held still, so by the reduced mass the stretch of a bond to one of its atoms is too low, by up to about half where that atom is much the lighter. Reactants and products are each at their lowest found, and apart, from runs that aren't among those timed here. Atoms count as bonded within 1.22 times the sum of their covalent radii plus 0.1 Å, and hollows of different stacking aren't told apart.", "search": "The learned potential PET-MAD began 36 scans and 80 guesses with the bonds half made, and refined the lowest, which it also tried at 24 other places. Another learned potential climbed from 32 copies of the lowest tops. DFT tried 1 of the lowest paths, and a lower one may exist. Moves between sites and conformers are taken to be faster than the step. One calculator jumped between all these structures, which is the likely cause of any warning on its trajectory's energy.", "known_errors": ["Against 15 barriers of small molecules on Ru, Rh, Ir and NiAl, derived from measurements (three are those of functionals that match molecular beams, one of them RPBE), the mean absolute error was 0.41 eV (46% of the mean size) in rev-vdW-DF2, 0.50 (55%) in r²SCAN+rVV10, 0.35 (39%) in optB88-vdW and 0.16 (18%) in RPBE. On average rev-vdW-DF2 put the 7 from the gas 0.56 eV (77%) too low, the 5 splittings on the surface 0.29 eV (31%) too low and the 3 recombinations 0.28 eV (22%) too high. In rev-vdW-DF2, 29 differences between them of over 0.2 eV (0.87 on average) were 58% off, and 86% had the right sign. So rev-vdW-DF2 missed our pass mark (0.2 eV and 25%, with differences under 50% off and 85% right in sign). RPBE met it. Trends between faces are barely tested. No measured case had a halogen, a precursor or a large ligand, or was on Mo or a silicide.", "In all 26 whole reactions that were checked against tabulated enthalpies (of metal halides, carbonyls and RuO₄), all four methods put the way from the gaseous precursor to the film too far uphill, by a mean 1.6 to 1.9 eV a molecule (47% to 57% of the mean size). Their spread doesn't show this error, and how it's shared among the steps is unknown.", "A random 162 steps were searched again on PET-MAD alone, about three times as hard and from another seed. In rev-vdW-DF2 its top was over 0.1 eV lower (about 14% of a typical barrier) in 24, and that much higher in 11. Only 10 of the lower ones were converged saddles that lead to the products, and those were at most 0.5 eV lower.", "As a test of the program alone, VASP made r²SCAN+rVV10 single points on the same structures for 1099 steps of smaller fragments without spin. Its barriers differed from our DFT code's by a mean 0.004 eV (0.6% of their mean size), and by at most 0.03."], "outcome": "The top is a saddle that was converged on DFT's forces, with a negative curvature along its mode. DFT relaxations from its two sides gave the structures before and after it. Those could stop at 0.05 eV/Å, so either may be a shelf and no true minimum. It's the highest point of a path of several stages, not all of which DFT followed.", "top_above_the_reactants_eV": {"rev-vdW-DF2": 1.11, "r²SCAN+rVV10": 1.19, "optB88-vdW": 1.1, "RPBE": 0.98, "range": "0.21 eV, 19% of their mean size (0.09 eV without RPBE)"}, "reaction_energy_eV": {"rev-vdW-DF2": 0.76, "r²SCAN+rVV10": 0.79, "optB88-vdW": 0.74, "RPBE": 0.6, "range": "0.19 eV, 26% of their mean size (0.05 eV without RPBE)", "signs": "agree"}, "rates": {"about": "By transition-state theory, at kT/h over the highest in free energy of the top and the two sides, with no tunnelling, diffusion or count of equivalent paths. Where two fragments meet, a constant is per site, and is to be multiplied by both coverages. The adsorbate's atoms vibrate harmonically on a rigid slab, with imaginary modes and those under 50 cm⁻¹ raised to that, which understates the entropy of what is loosely bound.", "°C": [200, 300, 400], "forward": {"rev-vdW-DF2_zero_point_change_to_the_top_eV": -0.09, "rev-vdW-DF2_prefactor_over_the_top_at_300_°C_per_s": "2.0e+13", "log10_rate_constant_per_s": {"rev-vdW-DF2": [2.3, 4.3, 5.7], "r²SCAN+rVV10": [1.5, 3.6, 5.1], "optB88-vdW": [2.4, 4.4, 5.8], "RPBE": [3.7, 5.4, 6.7], "range": [2.2, 1.8, 1.6], "range_without_RPBE": [0.9, 0.8, 0.7]}}, "backward": {"rev-vdW-DF2_zero_point_change_to_the_top_eV": -0.18, "rev-vdW-DF2_prefactor_over_the_top_at_300_°C_per_s": "1.7e+12", "log10_rate_constant_per_s": {"rev-vdW-DF2": [10.3, 10.7, 10.9], "r²SCAN+rVV10": [9.9, 10.3, 10.6], "optB88-vdW": [10.3, 10.7, 10.9], "RPBE": [10.0, 10.4, 10.7], "range": [0.4, 0.4, 0.3], "range_without_RPBE": [0.4, 0.4, 0.3]}}}, "in_rev-vdW-DF2": {"apart": {"MoO(OH)*": "Mo to 3 Mo and 3 Si; O to 1 Si (×2)", "H*": "H to 3 Mo", "MoO*": "Mo to 3 Mo and 3 Si; O to 1 Si", "H2O*": "O to 1 Mo"}, "along_the_path": {"before": {"eV_against_the_top_on_the_structures_mesh": -0.83, "parting_Mo1–O2_Å": 1.87, "forming_O2–H5_Å": 2.52, "bonded": "Mo to 3 Mo and 2 Si; O to 1 Si; H to 1 Si"}, "top": {"eV_against_the_top_on_the_structures_mesh": 0.0, "parting_Mo1–O2_Å": 2.06, "forming_O2–H5_Å": 1.33, "bonded": "Mo to 3 Mo and 2 Si; O to 1 Si; H to 1 Si"}, "after": {"eV_against_the_top_on_the_structures_mesh": -0.52, "parting_Mo1–O2_Å": 2.27, "forming_O2–H5_Å": 0.98, "bonded": "Mo to 3 Mo and 3 Si; O to 1 Si"}}, "at_the_top": {"bonds_to_the_slab_Å": {"Mo1–Mo(s)": [2.47, 2.83, 3.1], "Mo1–Si(s)": [2.55, 2.67], "O4–Si(s)": [1.73], "H5–Si(s)": [1.73]}, "own_bonds_Å": {"Mo1–O2": 2.06, "O2–H3": 0.98, "Mo1–O4": 1.88}, "bader_charge_e": -0.71, "bader_charges_e": {"Mo1": 0.97, "O2": -1.07, "H3": 0.56, "O4": -1.26, "H5": 0.09}, "work_function_eV": {"clean": 4.7, "with_it": 4.74}, "d_band_centre_of_the_bonded_atoms_when_clean_eV": -0.36, "largest_move_of_a_slab_atom_Å": 0.18, "wavenumbers_cm-1": "1351i 112 117 164 178 223 255 441 475 511 631 655 904 1066 3627", "structure_Å": "Mo1 0.00 0.00 1.04; O2 -1.19 1.02 2.37; H3 -1.00 1.96 2.55; O4 1.15 -1.36 1.62; H5 -2.31 0.99 1.66; Mo(s) -0.94 1.40 -1.56; Mo(s) 1.10 -0.04 -1.57; Mo(s) -1.36 -1.29 -0.57; Si(s) 1.07 2.11 0.08; Si(s) 1.11 -2.26 0.15; Si(s) -3.03 0.64 0.12"}}, "run_times": ["a search for a fragment's poses with the learned potential PET-MAD (76 atoms): 322 s on 16 vCPUs (Intel Xeon).", "a search for a step's saddles with the learned potential PET-MAD (77 atoms): 4,346 s on 16 vCPUs (AMD EPYC).", "rev-vdW-DF2 search for a saddle and its ends in our DFT code, with the learned potential PET-MAD choosing the steps (77 atoms): 694 s on 16 vCPUs (AMD EPYC).", "rev-vdW-DF2 relaxation of a slab in our DFT code (72 atoms): 31 s on 16 vCPUs (AMD EPYC).", "rev-vdW-DF2 single point on a slab in our DFT code, with a search for lower electronic states, 3 runs (72 to 77 atoms): 19 to 442 s each on 16 vCPUs (AMD EPYC).", "r²SCAN+rVV10 single point on a slab in our DFT code, with a search for lower electronic states, 2 runs (72 to 77 atoms): 95 to 207 s each on 16 vCPUs (AMD EPYC).", "optB88-vdW single point on a slab in our DFT code, with a search for lower electronic states, 2 runs (72 to 77 atoms): 30 to 69 s each on 16 vCPUs (AMD EPYC).", "RPBE single point on a slab in our DFT code, with a search for lower electronic states, 2 runs (72 to 77 atoms): 39 to 52 s each on 16 vCPUs (AMD EPYC).", "searches for saddles and their ends with a learned potential, and not DFT (77 atoms): 27 s on one shared H100.", "rev-vdW-DF2 force constants of an adsorbate by finite differences in our DFT code (77 atoms): 546 s on 16 vCPUs (AMD EPYC)."]}